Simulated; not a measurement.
{"step": "W(C2H4)Cl5* → WCl5* + C2H4*", "face": "W(110)", "about": "Part of a network of reactions for the thermal atomic layer deposition of W on itself. The slab was cut from the crystal at rev-vdW-DF2's lattice (a = 3.172 Å), and is 6.7 Å thick, with its lowest 50% of atoms held. In rev-vdW-DF2's tests of this slab with Cl, CO and an adatom, a finer k-mesh than the energies' moved an energy of adsorption by up to 0.04 eV (2.1%), a wider cell (where the site was the same) by 0.010 eV (0.5%), and more held layers by 0.02 eV (0.8%), where the percentages are of those energies' mean size.", "method": "Plane-wave PAW DFT in our DFT code. rev-vdW-DF2 made the structures and vibrations, from starts that learned potentials proposed, and r²SCAN+rVV10, optB88-vdW and RPBE are single points on those structures. optB88-vdW is close kin to rev-vdW-DF2, so their agreement shows little, and RPBE has no dispersion, so it binds large fragments too weakly. A star marks what is adsorbed. Each fragment is alone in its cell on a clean face, where a film that grows is crowded and rough. Energies are electronic, with no zero-point energy unless they say so. The slab is W64, with its lowest 32 atoms held, in a cell of 1.14 nm² by 27.5 Å, with a dipole correction. Its k-mesh is 3×3 for structures and 3×3 for energies, which are extrapolated from a Gaussian smearing of 0.2 eV. Each energy had a search for lower electronic states. rev-vdW-DF2's also tested for a magnet, and the other methods have spin only where it found one. Wavenumbers are with the slab held still, so by the reduced mass the stretch of a bond to one of its atoms is too low, by up to about half where that atom is much the lighter. Reactants and products are each at their lowest found, and apart, from runs that aren't among those timed here. For a metal complex that any cycle doses, a whole silane, H2, O2, O3 and N2O, that is only among the forms in which it lands from the gas. Atoms count as bonded within 1.22 times the sum of their covalent radii plus 0.1 Å, and hollows of different stacking aren't told apart.", "search": "The learned potential PET-MAD began 64 scans, and refined the lowest. Another learned potential climbed from 32 copies of the lowest tops. DFT tried 4 of the lowest paths, and a lower one may exist. Moves between sites and conformers are taken to be faster than the step. One calculator jumped between all these structures, which is the likely cause of any warning on its trajectory's energy.", "known_errors": ["Against 15 barriers of small molecules on Ru, Rh, Ir and NiAl, derived from measurements (three are those of functionals that match molecular beams, one of them RPBE), the mean absolute error was 0.41 eV (46% of the mean size) in rev-vdW-DF2, 0.50 (55%) in r²SCAN+rVV10, 0.35 (39%) in optB88-vdW and 0.16 (18%) in RPBE. On average rev-vdW-DF2 put the 7 from the gas 0.56 eV (77%) too low, the 5 splittings on the surface 0.29 eV (31%) too low and the 3 recombinations 0.28 eV (22%) too high. In rev-vdW-DF2, 29 differences between them of over 0.2 eV (0.87 on average) were 58% off, and 86% had the right sign. So rev-vdW-DF2 missed our pass mark (0.2 eV and 25%, with differences under 50% off and 85% right in sign). RPBE met it. Trends between faces are barely tested. No measured case had a halogen, a precursor or a large ligand, or was on Mo or a silicide.", "In all 26 whole reactions that were checked against tabulated enthalpies (of metal halides, carbonyls and RuO₄), all four methods put the way from the gaseous precursor to the film too far uphill, by a mean 1.6 to 1.9 eV a molecule (47% to 57% of the mean size). Their spread doesn't show this error, and how it's shared among the steps is unknown.", "A random 162 steps were searched again on PET-MAD alone, about three times as hard and from another seed. In rev-vdW-DF2 its top was over 0.1 eV lower (about 14% of a typical barrier) in 24, and that much higher in 11. Only 10 of the lower ones were converged saddles that lead to the products, and those were at most 0.5 eV lower.", "As a test of the program alone, VASP made r²SCAN+rVV10 single points on the same structures for 1099 steps of smaller fragments without spin. Its barriers differed from our DFT code's by a mean 0.004 eV (0.6% of their mean size), and by at most 0.03."], "outcome": "On the lowest proposed path DFT couldn't converge this step's saddle, so the barrier is only an estimate, which may be too high or too low. The top is no stationary point: DFT relaxed it with its reacting coordinates held where PET-MAD's path was highest, and with springs on any other bond within the adsorbate that was about to part. Its distances from the slab were held too, as a first relaxation slid away from that point or was otherwise unsound. ", "reaction_energy_eV": {"rev-vdW-DF2": -3.64, "r²SCAN+rVV10": -3.85, "optB88-vdW": -3.31, "RPBE": -2.83, "range": "1.02 eV, 30% of their mean size (0.54 eV without RPBE)", "signs": "agree"}, "in_rev-vdW-DF2": {"apart": {"W(C2H4)Cl5*": "Cl to 1 W; Cl to 3 W; Cl to 2 W", "WCl5*": "W to 4 W; Cl to 1 W (×2); Cl to 2 W (×2)", "C2H4*": "C to 3 W; H to 1 W (×2); C to 2 W"}, "at_the_top": {"bonds_to_the_slab_Å": {"Cl9–W(s)": [2.54, 2.68, 2.7], "Cl10–W(s)": [2.52, 2.6], "Cl11–W(s)": [2.51]}, "own_bonds_Å": {"W1–C2": 2.12, "W1–C5": 2.17, "C2–C5": 1.44, "W1–Cl8": 2.27, "W1–Cl9": 2.6, "W1–Cl10": 2.81, "W1–Cl11": 2.47, "W1–Cl12": 2.31}, "bader_charge_e": -1.32, "bader_charges_e": {"W1": 1.76, "C2": -0.2, "C5": -0.23, "Cl8": -0.47, "Cl9": -0.62, "Cl10": -0.6, "Cl11": -0.6, "Cl12": -0.48}, "work_function_eV": {"clean": 5.02, "with_it": 5.14}, "d_band_centre_of_the_bonded_atoms_when_clean_eV": 0.0, "moment_of_the_cell_μB": 0.97, "largest_move_of_a_slab_atom_Å": 0.08}}, "run_times": ["a search for a fragment's poses with the learned potential PET-MAD (76 atoms): 1,169 s on 16 vCPUs (Intel Xeon).", "a search for a step's saddles with the learned potential PET-MAD (76 atoms): 3,963 s on 16 vCPUs (Intel Xeon).", "rev-vdW-DF2 search for a saddle and its ends in our DFT code, with the learned potential PET-MAD choosing the steps (76 atoms): 18,881 s on 16 vCPUs (Intel Xeon).", "rev-vdW-DF2 relaxation of a slab in our DFT code (64 atoms): 78 s on 16 vCPUs (Intel Xeon).", "rev-vdW-DF2 single point on a slab in our DFT code, with a search for lower electronic states, 3 runs (64 to 76 atoms): 57 to 412 s each on 16 vCPUs (AMD EPYC, Intel Xeon).", "r²SCAN+rVV10 single point on a slab in our DFT code, with a search for lower electronic states, 2 runs (64 to 76 atoms): 232 to 436 s each on 16 vCPUs (AMD EPYC, Intel Xeon).", "optB88-vdW single point on a slab in our DFT code, with a search for lower electronic states, 2 runs (64 to 76 atoms): 48 to 1,011 s each on 16 vCPUs (AMD EPYC, Intel Xeon).", "RPBE single point on a slab in our DFT code, with a search for lower electronic states, 2 runs (64 to 76 atoms): 58 to 453 s each on 16 vCPUs (Intel Xeon).", "searches for saddles and their ends with a learned potential, and not DFT (76 atoms): 35 s on one shared H100.", "rev-vdW-DF2 relaxation of a held top in our DFT code, with the learned potential PET-MAD choosing the steps (76 atoms): 372 s on 16 vCPUs (Intel Xeon).", "rev-vdW-DF2 force constants of an adsorbate by finite differences in our DFT code, 2 runs (76 atoms): 1,978 to 1,982 s each on 16 vCPUs (AMD EPYC)."]}